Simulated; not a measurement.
{"formula": "K4Be3O5", "space_group": "C2/c", "property": "Seebeck coefficient against doping and temperature", "of": {"carriers": "electrons"}, "method": {"name": "Boltzmann equation at a constant relaxation time, on HSE06's bands with spin–orbit coupling, as our own script fitted them to its levels and r²SCAN's", "program": "The DFT code and BoltzTraP2 26.3.1", "known_error": "In our only tests with gaps over 1 eV in r²SCAN, on three oxides and TiCoSb, whose gaps reach 2.2 eV, it fell short of all 14 measured coefficients, typically by a third. Our checks add no k-points between the lines that a note describes, so a value can occasionally be off by several times what they show, above all where many bands cross near an edge, as in a supercell."}, "notes": ["Each mass is that of one parabolic band with as many electrons and the same conductivity or Seebeck coefficient.", "The values without an axis are for grains of all orientations side by side. In so low a symmetry the axes are the conductivity's principal ones, which are found anew at each doping and temperature.", "While one sign of carrier conducts, the coefficient depends on how the relaxation time changes with energy, and not on its length. The second set of values has scattering in proportion to the density of states, which in doped crystals missed measurements by more, nearly always falling short, and sometimes had the wrong sign.", "The highest power factor is sought among the dopings of 10¹⁷ to 10²¹ per cm³ that give the coefficient the carriers' own sign, and leave the Fermi level within 0.5 eV of the gap.", "Doping only moves the Fermi level in the static crystal's bands, which is crude at 10²¹ per cm³. Phonon drag and polarons are left out, and whether the crystal can be so doped or so heated isn't calculated.", "The remaining notes are on the crystal's structure and ground state.", "The gap in r²SCAN is typically 20 to 30% too narrow, by our tests."], "caution": "Some of these results are doubtful; see the notes after them.", "structure": {"cell": {"a": 10.28, "b": 7.214, "c": 10.733, "beta": 118.1}, "sites": [["K", "8f", 0.1659, 0.107, 0.0937], ["K", "8f", 0.1726, 0.4203, 0.5767], ["Be", "4e", 0, 0.2314, 0.25], ["Be", "4e", 0, 0.5197, 0.25], ["Be", "4e", 0, 0.8096, 0.25], ["O", "4e", 0, 0.021, 0.25], ["O", "8f", 0.052, 0.324, 0.8783], ["O", "8f", 0.1274, 0.3609, 0.2672]], "relaxed_in": "r²SCAN", "starting_structure": "a calculated one from the Materials Project"}, "values": {"net_doping_per_cm3": [1e+18, 1e+19, 1e+20, 1e+21], "seebeck_coefficient_microvolt_per_K": {"300 K": [-406, -215, -70, null], "600 K": [-497, -301, -126, null], "900 K": [-550, -354, -169, null]}, "seebeck_coefficient_with_scattering_by_density_of_states_microvolt_per_K": {"300 K": [-362, -175, -45, null], "600 K": [-450, -255, -89, null], "900 K": [-501, -305, -126, null]}, "seebeck_coefficient_by_axis_microvolt_per_K": {"best conducting": {"300 K": [-406, -215, -69, null], "600 K": [-496, -300, -126, null], "900 K": [-549, -352, -170, null]}, "second": {"300 K": [-407, -216, -70, null], "600 K": [-497, -302, -127, null], "900 K": [-552, -355, -168, null]}, "third": {"300 K": [-407, -216, -70, null], "600 K": [-497, -301, -126, null], "900 K": [-550, -354, -169, null]}}, "conductivity_over_relaxation_time_1e18_per_ohm_m_s": {"300 K": [0.055, 0.54, 5.2, null], "600 K": [0.053, 0.53, 5.1, null], "900 K": [0.052, 0.51, 5.0, null]}, "conductivity_over_relaxation_time_by_axis_1e18_per_ohm_m_s": {"best conducting": {"300 K": [0.058, 0.58, 5.5, null], "600 K": [0.056, 0.56, 5.4, null], "900 K": [0.054, 0.54, 5.3, null]}, "second": {"300 K": [0.057, 0.56, 5.5, null], "600 K": [0.055, 0.55, 5.4, null], "900 K": [0.054, 0.54, 5.3, null]}, "third": {"300 K": [0.049, 0.49, 4.7, null], "600 K": [0.048, 0.48, 4.6, null], "900 K": [0.047, 0.46, 4.5, null]}}, "fermi_level_above_the_conduction_band_bottom_eV": {"300 K": [-0.06, 0.01, 0.15, null], "600 K": [-0.17, -0.04, 0.13, null], "900 K": [-0.3, -0.12, 0.11, null]}, "conductivity_mass_in_electron_masses": {"300 K": [0.52, 0.52, 0.54, null], "600 K": [0.53, 0.53, 0.55, null], "900 K": [0.55, 0.55, 0.56, null]}, "seebeck_mass_in_electron_masses": {"300 K": [0.51, 0.51, 0.52, null], "600 K": [0.51, 0.51, 0.52, null], "900 K": [0.52, 0.52, 0.52, null]}, "highest_power_factor_over_relaxation_time_1e10_W_per_m_K2_s": {"300 K": 3.0, "600 K": 8.2, "900 K": 15}, "doping_at_that_power_factor_per_cm3": {"300 K": 3e+19, "600 K": 9e+19, "900 K": 2e+20}, "seebeck_coefficient_at_that_power_factor_microvolt_per_K": {"300 K": -130, "600 K": -131, "900 K": -135}, "gap_of_these_bands_eV": 4.86}, "ground_state": {"method": "r²SCAN", "program": "dft", "energy_above_hull_meV_per_atom": 0, "magnetic_order": "none"}, "notes_on_the_results": {"notes": ["The bands are r²SCAN's, corrected by a fit to HSE06's own levels at 36 k-points. Near the edges the fit misses a point that is left out of it by about 4 meV, on average.", "The bands have a gap of 4.86 eV, against a gap of 3.93 eV in r²SCAN with spin–orbit coupling.", "Within 0.3 eV of their bottom, the conduction bands have minima at Γ (one valley).", "The sums count the calculated bands' states within 1.2 eV of the band edges, with BoltzTraP2's limit on the Fermi function's argument (fd._FD_XMAX) set to 60. For the second set, our script finds the mean squared velocity at each energy in bins of 0.005 meV, on up to eight randomly shifted k-meshes.", "BoltzTraP2 interpolated the bands from 990 k-points that symmetry leaves distinct, and misses further points near the edges by about 1 meV. The crystal's lattice planes lie up to 9.5 Å apart, so each k-point near a band edge was put on a line of 16 across the zone, at right angles to those planes. As a check, the sums were repeated with lines of half as many, and with a Fourier series that is smoother from one line to the next, each time with other random shifts. That changes the given tables of Seebeck coefficients and conductivities by 2% or less, with a coefficient's size taken as at least 86 μV/K and at most 500.", "A null Seebeck coefficient at one doping is where the Fermi level would lie over 0.5 eV beyond the gap, which wasn't calculated."]}, "run_times": {"this_property": ["r²SCAN+SOC single point with band energies, 5 runs (24 atoms, 40 k-points): from 21 s (bands at 6 k-points) to 61 s (bands at 77 k-points) on 16 vCPUs (Intel Xeon), summing to 3.1 min.", "Gaussian-process model of a hybrid's correction to the bands, 3 runs: 1 s each on 4 vCPUs (AMD EPYC), summing to 3 s.", "HSE06+SOC single point with band energies, 3 runs (24 atoms, 15 k-points, light settings): from 88 s (bands at 9 k-points) to 1.9 min (bands at 12 k-points) on 32 vCPUs (Intel Xeon), summing to 4.8 min.", "r²SCAN+SOC single point with band energies, 9 runs (24 atoms, 40 k-points): from 48 s (bands at 101 k-points) to 3.0 min (bands at 102 k-points) on 16 vCPUs (Intel Xeon), summing to 19 min.", "BoltzTraP2, band interpolation and Boltzmann transport, 3 runs (24 atoms, 16 bands): from 21 s (502 irreducible k-points) to 30 s (990 irreducible k-points) on 4 vCPUs (AMD EPYC), summing to 72 s.", "BoltzTraP2, band interpolation and search for valleys (24 atoms, 16 bands, 83 irreducible k-points): 5 s on 4 vCPUs (AMD EPYC).", "Together these used 8.5 vCPU-hours."]}}